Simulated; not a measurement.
{"formula": "La3AlTiS7", "space_group": "P6_3", "property": "surface energy and band edges", "of": {"face": "(1 0 -1 0)", "termination": "S, with S at 0.48 Å and La at 0.90 Å beneath it as cut"}, "method": {"name": "r²SCAN on a slab, with HSE06 for the band edges that are marked so", "program": "dft", "known_error": "Magnets with a gap are untested, and on ten faces of other crystals ionisation energies were on average 0.8 eV too low in r²SCAN and 0.4 eV off in HSE06, and up to 1.7 and 1.1 too low."}, "notes": ["Those differ slightly, which adds to the error of any difference between the runs, and can by itself fail a check.", "The slab was started in the crystal's magnetic order, and no other was tried at the face.", "The moments are sizes, for each element's outermost atoms, however deep those lie. Each is within a sphere whose radius is about 0.4 of its atom's shortest bond, so a change in that bond at the face changes the value by that alone.", "The cut breaks 12.6 La–S (2.91 to 3.08 Å) bonds per nm², for the two new faces together.", "The slab's atoms weren't shaken in DFT, so any distortion that orders the orbitals at the face may have been missed. In our tests with a U on six faces whose ions have a choice of orbitals, shaking lowered two surface energies, by 12 and 23%.", "The slab is bare and stoichiometric. A learned potential (PET-OMat) chose its cut and starting positions, from which r²SCAN relaxed it, with its middle held. A reconstruction may have been missed.", "The remaining notes are on the crystal's structure and ground state.", "r²SCAN can choose the wrong magnetic order, or give one to a crystal that really has none."], "caution": "The crystal's structure or ground state is in some doubt; see the notes after the results.", "structure": {"cell": {"a": 10.115, "c": 6.29}, "sites": [["La", "6c", 0.1485, 0.3773, 0], ["Al", "2b", "1/3", "2/3", 0.424], ["Ti", "2a", 0, 0, 0.324], ["S", "2b", "1/3", "2/3", 0.7794], ["S", "6c", 0.0921, 0.2276, 0.5766], ["S", "6c", 0.0994, 0.5765, 0.2812]], "relaxed_in": "r²SCAN", "starting_structure": "a calculated one from the Materials Project", "slab": {"atoms": 72, "thickness_A": 26.2, "surface_cell": {"a": 6.29, "b": 10.13, "gamma": 90.0}}}, "values": {"surface_energy_J_per_m2": 0.77, "ionisation_energy_eV": 4.26, "electron_affinity_eV": 4.04, "ionisation_energy_hse06_eV": 4.7, "electron_affinity_hse06_eV": 3.45, "gap_at_face_eV": 0.22, "tensile_surface_stress_averaged_over_directions_N_per_m": 1.0, "outer_atoms_move_out_from_slab_middle_A": {"S": -0.26}, "moment_within_spheres_of_topmost_atoms_μB": {"Ti": 1.2}, "their_moment_within_spheres_in_the_crystal_μB": {"Ti": 1.22}}, "ground_state": {"method": "r²SCAN", "program": "dft", "energy_above_hull_meV_per_atom": 0, "magnetic_order": "ferromagnetic", "kind_of_order_is_decided_in_this_method": false}, "notes_on_the_results": {"notes": ["The remaining notes are on the crystal's structure and ground state.", "The crystal's relaxation moved far from the starting structure.", "The magnetic order is undecided, since the lowest states are too close to rank with confidence.", "A distortion to a lower symmetry strains the crystal by up to 0.5% and shifts atoms by up to 0.05 Å, which is averaged out in the structure that is given.", "Calculated moments can open a gap as narrow as this crystal's in one that is really a metal, as r²SCAN's do in TaSe₂, though a real gap may also be wider."]}, "run_times": {"this_property": ["The learned potential PET-OMat, first guess at the structure, which DFT may not use (24 atoms): 17 s on 4 vCPUs (AMD EPYC).", "The learned potential PET-OMat, screening and relaxations of candidate slabs, 4 runs: from 52 s (at most 96 atoms, 1 face) to 3.9 min (at most 96 atoms, 13 faces) on 16 vCPUs, summing to 8.2 min.", "r²SCAN relaxation in a fixed cell, 6 runs (spin-polarised, cell with vacuum): from 2.3 min (48 atoms, 12 k-points, 6 steps) to 12 min (96 atoms, 6 k-points, 7 steps) on 16 vCPUs (AMD EPYC), summing to 35 min.", "r²SCAN relaxation in a fixed cell (96 atoms, 16 k-points, spin-polarised, cell with vacuum, 5 steps): 11 min on 32 vCPUs (AMD EPYC).", "r²SCAN single point, 13 runs (spin-polarised): from 39 s (24 atoms, 60 k-points) to 9.7 min (96 atoms, 9 k-points, cell with vacuum) on 16 vCPUs (AMD EPYC), summing to 36 min.", "r²SCAN single point with band energies, 3 runs (spin-polarised): from 32 s (24 atoms, 45 k-points, bands at 1 k-point) to 11 min (96 atoms, 10 k-points, bands at 14 k-points, cell with vacuum) on 16 vCPUs (AMD EPYC), summing to 17 min.", "r²SCAN single point with band energies (24 atoms, 12 k-points, bands at 1 k-point, spin-polarised): 53 s on 4 vCPUs (AMD EPYC).", "HSE06 single point with band energies (24 atoms, 12 k-points, bands at 5 k-points, spin-polarised): 2.7 min on 16 vCPUs (AMD EPYC).", "HSE06 single point, with its SCF unconverged, 2 runs (72 atoms, 3 k-points, spin-polarised, cell with vacuum): 14 to 26 min each on 32 vCPUs (AMD EPYC).", "HSE06 single point (48 atoms, 6 k-points, spin-polarised, cell with vacuum): 2.2 h on 16 vCPUs (AMD EPYC).", "r²SCAN single point, 3 runs (96 atoms, 30 k-points, spin-polarised, cell with vacuum): 69 to 98 min each on 32 vCPUs (AMD EPYC), summing to 4.0 h.", "r²SCAN single point (24 atoms, 390 k-points, spin-polarised): 6.9 min on 16 vCPUs (AMD EPYC).", "r²SCAN single point with band energies (96 atoms, 30 k-points, bands at 14 k-points, spin-polarised, cell with vacuum): 79 min on 32 vCPUs (AMD EPYC).", "HSE06 single point, unfinished (72 atoms, 4 k-points, spin-polarised, cell with vacuum): 5.0 h on 32 vCPUs (AMD EPYC).", "Together these used 422 vCPU-hours.", "These runs were for 4 cuts of its faces together."]}}